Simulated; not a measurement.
{"formula": "Fe2Zn5", "space_group": "P4/mbm", "property": "magnetocrystalline anisotropy and orbital moments", "method": {"name": "r²SCAN with spin–orbit coupling, in the projected form, by second variation, summed by tetrahedra, without the spins' canting", "program": "dft", "known_error": "On 20 ferromagnetic metals in our tests, given their measured structures and orders, it had the measured easy direction for 16 and the anisotropy constant within a factor of two for 10, but another order can reverse its sign. r²SCAN has no unique form for spins that can tilt. On 60 random magnets with small cells, in the DFT code but with smearing, older PAW data and coarser k-meshes, the spin–orbit part in its multicollinear form, which we trust less, differed from the projected form's by a median of 21%, and had the other sign for 6."}, "notes": ["The anisotropy is for 0 K, and includes the dipolar energy. We haven't tested the orbital moments against measurements.", "An element's sites are numbered as they come in the structure.", "The remaining notes are on the crystal's structure and ground state.", "r²SCAN puts the magnetic metals Cr, Fe and Co too low in energy beside many of their compounds, so one that has been made can seem unstable, most of all where that element is among its competing phases.", "r²SCAN can give a metal moments that are too large, or that the real one lacks, and can choose the wrong order."], "values": {"anisotropy_constant_MJ_per_m3": 0.005, "anisotropy_energy_meV_per_magnetic_atom": 0.0015, "easy_axis": "c", "direction_is_clear_of_the_k_point_error": false, "orbital_moments_μB": {"spins along c": {"Fe": 0.065, "Zn1": -0.002}, "spins along a": {"Fe": 0.053, "Zn1": -0.001}}}, "structure": {"cell": {"a": 8.698, "c": 2.565}, "sites": [["Fe", "4g", 0.1848, 0.6848, 0], ["Zn", "2c", 0, 0.5, 0.5], ["Zn", "8j", 0.058, 0.2085, 0.5]], "relaxed_in": "r²SCAN", "starting_structure": "a calculated one from the Alexandria database"}, "ground_state": {"method": "r²SCAN", "program": "dft", "energy_above_hull_meV_per_atom": 50, "magnetic_order": "antiferromagnetic"}, "notes_on_the_results": {"notes": ["In the calculated order, spins are parallel out to 2.57 Å, and opposed in all of the Fe–Fe pairs at 4.49 Å and in none at 4.55 Å. The real crystal's pattern can be another.", "Spin–orbit coupling is added to the collinear state by second variation. In r²SCAN the spin moments within atomic spheres are Fe ±2.57, Zn1 ±0.05 μB.", "The easy axis comes out as c. Spins at right angles to it, along a, cost 0.0015 meV per magnetic atom more, so K = 0.0050 MJ/m³, to within about 0.0053 from the k-points and how they are summed. K is too near its error, so which direction is easier isn't settled.", "In meV per magnetic atom, the energy along a less that along c is made of −0.065 from spin–orbit coupling in second variation with smearing, −0.002 from removing the smearing and +0.068 from the dipolar fields between the atoms (without a sample's shape). Half the change in each element's spin–orbit energy is Fe −0.033, Zn −0.029. That splits what two elements cause together equally between them, and would add up to the first part if second order were exact.", "Orbital moments are means over a site's atoms, projected on orthogonalised (Löwdin) atomic orbitals, in second variation, and positive where parallel to the atom's spin.", "The dipolar part is summed over the spin density of the run without spin–orbit coupling. It leaves out each atom's field on itself, taking an atom to be all the points that lie nearest to it. With touching spheres as the atoms, it would be +0.067 meV per magnetic atom, in place of +0.068.", "In its projected form, r²SCAN sees the spin density only along the direction that is being tested, so a tilt of the spins away from that direction has no exchange field. Symmetry lets the spins cant when they lie along some of these directions. The projected form leaves out the energy of that canting, which can exceed the whole anisotropy, and reverse its sign.", "The finest k-mesh has 2,048 points. The directions' energies are summed on it by tetrahedra, which have no smearing but converge more slowly with the k-mesh. The density, the spin and orbital moments and the elements' shares have a Gaussian smearing of 0.1 eV. The PAW data and the cutoff, of 561 eV, are the defaults of the DFT code."]}, "run_times": {"this_property": ["r²SCAN single point (14 atoms, 256 k-points, spin-polarised): 26 s on 8 vCPUs (Intel Xeon).", "NumPy and SciPy, dipolar sum over the spin density: 6 s on 8 vCPUs (Intel Xeon).", "r²SCAN single point with force-theorem magnetic anisotropy, continued from the converged state (14 atoms, 256 k-points, 2,048-point k-mesh for the non-self-consistent bands, spin-polarised): 3.9 min on 8 vCPUs (Intel Xeon).", "Together these used 35 vCPU-minutes."]}}